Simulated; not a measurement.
{"step": "Ru(dmbd)* → Ru* + dmbd*", "abbreviations": {"dmbd": "2,3-dimethylbutadiene, C6H10"}, "face": "RuAl(100)", "about": "Part of a network of reactions for the thermal atomic layer deposition of RuAl on itself. The slab was cut from the crystal at rev-vdW-DF2's lattice (a = 2.993 Å), and is 8.8 Å thick, with its lowest 57% of atoms held and Al outermost. In rev-vdW-DF2 it had the lowest surface energy of 8 endings of 5 low-index faces that aren't polar, each in its smallest cell, at chemical potentials midway between those of the film's equilibria with its two neighbouring solids. In rev-vdW-DF2's tests of this slab with Cl, CO and an adatom, a finer k-mesh than the energies' moved an energy of adsorption by up to 0.02 eV (0.9%), a wider cell (where the site was the same) by 0.02 eV (0.9%), and more held layers by 0.02 eV (1.2%), where the percentages are of those energies' mean size.", "method": "Plane-wave PAW DFT in our DFT code. rev-vdW-DF2 made the structures and vibrations, from starts that learned potentials proposed, and r²SCAN+rVV10, optB88-vdW and RPBE are single points on those structures. optB88-vdW is close kin to rev-vdW-DF2, so their agreement shows little, and RPBE has no dispersion, so it binds large fragments too weakly. A star marks what is adsorbed. Each fragment is alone in its cell on a clean face, where a film that grows is crowded and rough. Energies are electronic, with no zero-point energy unless they say so. The slab is Al48Ru36, with its lowest 48 atoms held, in a cell of 1.07 nm² by 27.5 Å, with a dipole correction. Its k-mesh is 2×2 shifted for structures and 3×3 for energies, which are extrapolated from a Gaussian smearing of 0.2 eV. Each energy had a search for lower electronic states. rev-vdW-DF2's also tested for a magnet, and the other methods have spin only where it found one. Wavenumbers are with the slab held still, so by the reduced mass the stretch of a bond to one of its atoms is too low, by up to about half where that atom is much the lighter. Reactants and products are each at their lowest found, and apart, from runs that aren't among those timed here. Atoms count as bonded within 1.22 times the sum of their covalent radii plus 0.1 Å, and hollows of different stacking aren't told apart.", "search": "The learned potential PET-MAD began 32 scans, and refined the lowest, which it also tried at 24 other places. Another learned potential climbed from 32 copies of the lowest tops. DFT tried 1 of the lowest paths, and a lower one may exist. Moves between sites and conformers are taken to be faster than the step. One calculator jumped between all these structures, which is the likely cause of any warning on its trajectory's energy.", "known_errors": ["Against 15 barriers of small molecules on Ru, Rh, Ir and NiAl, derived from measurements (three are those of functionals that match molecular beams, one of them RPBE), the mean absolute error was 0.41 eV (46% of the mean size) in rev-vdW-DF2, 0.50 (55%) in r²SCAN+rVV10, 0.35 (39%) in optB88-vdW and 0.16 (18%) in RPBE. On average rev-vdW-DF2 put the 7 from the gas 0.56 eV (77%) too low, the 5 splittings on the surface 0.29 eV (31%) too low and the 3 recombinations 0.28 eV (22%) too high. In rev-vdW-DF2, 29 differences between them of over 0.2 eV (0.87 on average) were 58% off, and 86% had the right sign. So rev-vdW-DF2 missed our pass mark (0.2 eV and 25%, with differences under 50% off and 85% right in sign). RPBE met it. Trends between faces are barely tested. No measured case had a halogen, a precursor or a large ligand, or was on Mo or a silicide.", "In all 26 whole reactions that were checked against tabulated enthalpies (of metal halides, carbonyls and RuO₄), all four methods put the way from the gaseous precursor to the film too far uphill, by a mean 1.6 to 1.9 eV a molecule (47% to 57% of the mean size). Their spread doesn't show this error, and how it's shared among the steps is unknown.", "A random 162 steps were searched again on PET-MAD alone, about three times as hard and from another seed. In rev-vdW-DF2 its top was over 0.1 eV lower (about 14% of a typical barrier) in 24, and that much higher in 11. Only 10 of the lower ones were converged saddles that lead to the products, and those were at most 0.5 eV lower.", "As a test of the program alone, VASP made r²SCAN+rVV10 single points on the same structures for 1099 steps of smaller fragments without spin. Its barriers differed from our DFT code's by a mean 0.004 eV (0.6% of their mean size), and by at most 0.03."], "outcome": "The top is a saddle that was converged on DFT's forces, with a negative curvature along its mode. DFT relaxations from its two sides gave the structures before and after it. Those could stop at 0.05 eV/Å, so either may be a shelf and no true minimum. It's the highest point of a path of several stages, not all of which DFT followed. The reactants are still whole on both sides of this saddle, so it only changes how they're bound. ", "top_above_the_reactants_eV": {"rev-vdW-DF2": 1.36, "r²SCAN+rVV10": 1.59, "optB88-vdW": 1.31, "RPBE": 1.52, "range": "0.28 eV, 19% of their mean size (0.28 eV without RPBE)"}, "reaction_energy_eV": {"rev-vdW-DF2": 0.71, "r²SCAN+rVV10": 1.06, "optB88-vdW": 0.53, "RPBE": 0.66, "range": "0.53 eV, 72% of their mean size (0.53 eV without RPBE)", "signs": "agree"}, "rates": {"about": "By transition-state theory, at kT/h over the highest in free energy of the top and the two sides, with no tunnelling, diffusion or count of equivalent paths. Where two fragments meet, a constant is per site, and is to be multiplied by both coverages. The adsorbate's atoms vibrate harmonically on a rigid slab, with imaginary modes and those under 50 cm⁻¹ raised to that, which understates the entropy of what is loosely bound.", "°C": [200, 300, 400], "forward": {"rev-vdW-DF2_zero_point_change_to_the_top_eV": -0.13, "rev-vdW-DF2_prefactor_over_the_top_at_300_°C_per_s": "5.2e+11", "log10_rate_constant_per_s": {"rev-vdW-DF2": [-1.4, 0.9, 2.5], "r²SCAN+rVV10": [-3.9, -1.1, 0.8], "optB88-vdW": [-0.9, 1.3, 2.9], "RPBE": [-3.1, -0.5, 1.3], "range": [3.0, 2.4, 2.1], "range_without_RPBE": [3.0, 2.4, 2.1]}}, "backward": {"rev-vdW-DF2_zero_point_change_to_the_top_eV": -0.09, "rev-vdW-DF2_prefactor_over_the_top_at_300_°C_per_s": "2.3e+12", "log10_rate_constant_per_s": {"rev-vdW-DF2": [6.4, 7.4, 8.2], "r²SCAN+rVV10": [7.6, 8.5, 9.1], "optB88-vdW": [5.0, 6.3, 7.3], "RPBE": [4.2, 5.7, 6.7], "range": [3.4, 2.8, 2.4], "range_without_RPBE": [2.6, 2.2, 1.8]}}}, "in_rev-vdW-DF2": {"apart": {"Ru(dmbd)*": "Ru to 4 Al and 1 Ru", "Ru*": "Ru to 4 Al and 1 Ru", "dmbd*": "C to 1 Al (×2)"}, "along_the_path": {"before": {"eV_against_the_top_on_the_structures_mesh": -0.69, "parting_Ru1–C5_Å": 2.14, "bonded": "Ru to 4 Al and 1 Ru; C to 1 Al"}, "top": {"eV_against_the_top_on_the_structures_mesh": 0.0, "parting_Ru1–C5_Å": 2.26, "bonded": "Ru to 4 Al and 1 Ru; C to 2 Al; C to 1 Al"}, "after": {"eV_against_the_top_on_the_structures_mesh": -0.39, "parting_Ru1–C5_Å": 2.36, "bonded": "Ru to 4 Al and 1 Ru; C to 1 Al (×2)"}}, "at_the_top": {"bonds_to_the_slab_Å": {"Ru1–Al(s)": [2.44, 2.46, 2.5, 2.54], "Ru1–Ru(s)": [2.92], "C2–Al(s)": [2.33, 2.52], "C11–Al(s)": [2.1]}, "own_bonds_Å": {"Ru1–C5": 2.26, "C2–C5": 1.5, "Ru1–C6": 2.34, "C5–C6": 1.52, "Ru1–H8": 1.86, "C6–H8": 1.19, "C5–C10": 1.42, "C10–C11": 1.47, "C10–C14": 1.51}, "bader_charge_e": -2.98, "bader_charges_e": {"Ru1": -1.63, "C2": -0.57, "C5": -0.09, "C6": -0.05, "C10": -0.05, "C11": -0.55, "C14": 0.02}, "work_function_eV": {"clean": 3.36, "with_it": 3.43}, "d_band_centre_of_the_bonded_atoms_when_clean_eV": -1.24, "largest_move_of_a_slab_atom_Å": 0.27, "wavenumbers_cm-1": "77i 80 94 132 149 159 173 196 201 233 270 284 330 374 412 452 466 519 564 629 693 859 895 928 955 977 1000 1025 1060 1130 1149 1234 1275 1344 1371 1393 1399 1415 1430 1448 1587 2042 2791 2889 2916 2940 2969 2971 2979 2998 3029", "structure_Å": "Ru1 0.00 0.00 1.53; C2 2.66 1.43 2.14; H3 3.23 2.35 2.41; H4 3.28 0.59 2.48; C5 1.29 1.42 2.74; C6 0.93 0.27 3.66; H7 0.37 0.59 4.54; H8 0.27 -0.63 3.26; H9 1.83 -0.27 3.99; C10 0.51 2.60 2.74; C11 1.06 3.89 2.31; H12 2.12 4.02 2.60; H13 0.47 4.72 2.73; C14 -0.84 2.65 3.41; H15 -1.34 1.67 3.48; H16 -0.75 3.07 4.43; H17 -1.52 3.32 2.86; Ru(s) -0.08 -0.14 -1.39; Al(s) 0.31 -2.10 0.20; Al(s) -0.51 1.88 0.04; Al(s) 1.99 0.39 0.16; Al(s) -2.06 -0.53 0.14; Al(s) 3.52 2.61 0.08; Al(s) 1.10 4.31 0.25"}}, "run_times": ["a search for a fragment's poses with the learned potential PET-MAD (101 atoms): 753 s on 16 vCPUs (AMD EPYC).", "a search for a step's saddles with the learned potential PET-MAD (101 atoms): 3,004 s on 16 vCPUs (AMD EPYC).", "rev-vdW-DF2 search for a saddle and its ends in our DFT code, with the learned potential PET-MAD choosing the steps (101 atoms): 2,400 s on 16 vCPUs (AMD EPYC).", "rev-vdW-DF2 relaxation of a slab in our DFT code (84 atoms): 28 s on 16 vCPUs (AMD EPYC).", "rev-vdW-DF2 single point on a slab in our DFT code, with a search for lower electronic states, 3 runs (84 to 101 atoms): 16 to 274 s each on 16 vCPUs (AMD EPYC).", "r²SCAN+rVV10 single point on a slab in our DFT code, with a search for lower electronic states, 2 runs (84 to 101 atoms): 105 to 149 s each on 16 vCPUs (AMD EPYC).", "optB88-vdW single point on a slab in our DFT code, with a search for lower electronic states, 2 runs (84 to 101 atoms): 30 to 45 s each on 16 vCPUs (AMD EPYC).", "RPBE single point on a slab in our DFT code, with a search for lower electronic states, 2 runs (84 to 101 atoms): 25 to 41 s each on 16 vCPUs (AMD EPYC).", "searches for saddles and their ends with a learned potential, and not DFT (101 atoms): 11 s on one shared H100.", "rev-vdW-DF2 force constants of an adsorbate by finite differences in our DFT code, 3 runs (101 atoms): 454 to 617 s each on 16 vCPUs (AMD EPYC)."]}